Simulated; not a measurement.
{"formula": "RbLi2AcBr6", "space_group": "R-3", "property": "band gap", "method": {"name": "HSE06, without phonons or spin–orbit coupling, but for the values that name the coupling", "program": "dft"}, "notes": ["The change that spin–orbit coupling makes to the gap is from HSE06 made self-consistent with it."], "values": {"band_gap_eV": 5.78, "gap_type": "direct", "valence_top_at": "Γ", "conduction_bottom_at": "Γ", "least_direct_gap_eV": 5.78, "band_gap_with_spin_orbit_eV": 5.59, "least_direct_gap_with_spin_orbit_eV": 5.59}, "structure": {"cell": {"a": 7.162, "c": 24.498}, "sites": [["Rb", "3a", 0, 0, 0], ["Li", "6c", 0, 0, 0.1706], ["Ac", "3b", 0, 0, 0.5], ["Br", "18f", 0.0024, 0.361, 0.4352]], "relaxed_in": "r²SCAN+rVV10", "starting_structure": "a calculated one from the Alexandria database"}, "ground_state": {"method": "r²SCAN+rVV10", "program": "dft", "energy_above_hull_meV_per_atom": 92, "band_gap_eV": 5.21, "band_gap_with_spin_orbit_eV": 5.03, "magnetic_order": "none"}, "notes_on_the_results": {"on_the_method": {"known_error": "In our tests on ten ionic halides to which it gave 4 to 6 eV, HSE06 was 1.1 to 2.6 eV narrower than the measured band gap."}}, "run_times": {"this_property": ["HSE06 single point with band energies (10 atoms, 16 k-points, bands at 3 k-points): 25 s on 16 vCPUs (Intel Xeon).", "HSE06 single point (10 atoms, 16 k-points): 13 s on 16 vCPUs (Intel Xeon).", "HSE06+SOC single point (10 atoms, 16 k-points): 3.0 min on 32 vCPUs (Intel Xeon).", "Together these used 1.8 vCPU-hours."]}}